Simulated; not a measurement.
{"formula": "Hf2ZrIn3", "space_group": "Cmmm", "property": "relaxed structure and formation energy", "method": {"name": "r²SCAN", "program": "dft", "known_error": "On alloys and other crystals with few anions or none in our tests, it missed measured formation enthalpies by 0.05 eV per atom and volumes by 1.5% on average. Its competing phases and elements may have used any of our builds. Put on one zero, their energies agreed within 0.13 meV per atom in nine of ten, but about one magnetic run in fifty ended in another state."}, "notes": ["A learned potential took the relaxation's first steps, and DFT finished it. No distortion of lower symmetry was looked for, except any that an order of spins or orbitals brings, so the crystal may be unstable against one.", "The values with spin–orbit coupling rest on a further run, with no atom moved. All the others leave it out.", "The hull is built from a list of measured and predicted phases of these elements, in the same method. Most of those were relaxed by a learned potential and then loosely by DFT, which in a few left the potential's cell as it was.", "In our tests the cohesive energies of 22 transition metals missed by 0.4 eV per atom on average, and a compound carries its elements' errors in proportion.", "The states at the Fermi level are averaged over about 0.1 eV.", "A label such as In1 counts that element's sites, in the structure's order.", "The formation energy is relative to hcp Hf, ω-Zr (lower in r²SCAN than its usual form) and tetragonal In.", "Our list of phases has no other structure of this formula, so none was compared."], "values": {"formation_energy_eV_per_atom": -0.319, "energy_above_hull_meV_per_atom": 0, "cohesive_energy_eV_per_atom": 4.59, "band_gap_eV": 0.0, "states_at_fermi_level_per_eV_per_atom": 0.56, "unenhanced_sommerfeld_coefficient_mJ_per_K2_per_mol_of_atoms": 1.33, "density_g_per_cm3": 10.18, "volume_Å3_per_atom": 21.54, "magnetic_order": "none", "formation_energy_with_spin_orbit_eV_per_atom": -0.322, "band_gap_with_spin_orbit_eV": 0.0, "states_at_fermi_level_with_spin_orbit_per_eV_per_atom": 0.57, "dimensions_of_bonding": 3, "is_polar": false, "nearest_neighbours_Å": {"Hf–Hf": 3.09, "In–In": 3.11, "Zr–In": 3.13}, "neighbours": {"Hf": "2 Hf at 3.09 Å, 8 In (2 at 3.11, 4 at 3.13 and 2 at 3.14 Å) and 2 Zr at 3.13 Å [cuboctahedron]", "Zr": "8 In at 3.13 Å and 4 Hf at 3.13 Å [cuboctahedron]", "In1": "4 In at 3.12 Å, 4 Zr at 3.13 Å and 4 Hf at 3.14 Å [cuboctahedron]", "In2": "4 In (2 at 3.11 and 2 at 3.12 Å), 6 Hf (2 at 3.11 and 4 at 3.13 Å) and 2 Zr at 3.13 Å [cuboctahedron]"}, "lowest_mixture_of_other_formulas": [{"formula": "Hf5ZrIn6", "space_group": "Cmmm", "share_of_atoms": 0.667, "formation_energy_eV_per_atom": -0.288, "structure_is_from": "Alexandria"}, {"formula": "HfZr2In3", "space_group": "Cmmm", "share_of_atoms": 0.333, "formation_energy_eV_per_atom": -0.378, "structure_is_from": "Alexandria"}], "energy_above_that_mixture_meV_per_atom": -2}, "structure": {"cell": {"a": 4.406, "b": 13.227, "c": 4.435}, "sites": [["Hf", "4i", 0, 0.332, 0], ["Zr", "2a", 0, 0, 0], ["In", "2c", 0.5, 0, 0.5], ["In", "4j", 0, 0.1672, 0.5]], "relaxed_in": "r²SCAN", "before_relaxation": {"source": "a calculated one from the Alexandria database", "space_group": "Cmmm", "cell": {"a": 4.424, "b": 13.279, "c": 4.455}, "sites": [["Hf", "4i", 0, 0.3321, 0], ["Zr", "2a", 0, 0, 0], ["In", "2c", 0.5, 0, 0.5], ["In", "4j", 0, 0.1671, 0.5]]}}, "notes_on_the_results": {"notes": ["The relaxed crystal is itself among the listed phases, one from Alexandria.", "No lower state came from starting with parallel or opposed spins."]}, "run_times": {"relaxation_and_ground_state": ["The learned potential PET-MAD, first guess at the structure, which DFT may not use (6 atoms): 11 s on 4 vCPUs (Intel Xeon).", "r²SCAN single point, 11 runs: from 9 s (6 atoms, 270 k-points, light settings) to 34 s (12 atoms, 135 k-points, spin-polarised, light settings) on 4 vCPUs (AMD EPYC), summing to 3.5 min.", "r²SCAN single point (12 atoms, 120 k-points, spin-polarised, light settings): 15 s on 16 vCPUs (AMD EPYC).", "r²SCAN relaxation (6 atoms, 288 k-points, 5 steps): 15 s on 4 vCPUs (AMD EPYC).", "r²SCAN relaxation (6 atoms, 672 k-points, 3 steps): 10 s on 16 vCPUs (AMD EPYC).", "r²SCAN single point with band energies (6 atoms, 324 k-points, bands at 286 k-points): 9 s on 16 vCPUs (AMD EPYC).", "r²SCAN single point with density of states (6 atoms, 189 k-points, 1,512-point k-mesh for the density of states): 18 s on 4 vCPUs (AMD EPYC).", "r²SCAN+SOC single point with density of states (6 atoms, 189 k-points, 1,512-point k-mesh for the density of states): 24 s on 16 vCPUs (AMD EPYC).", "Together these used 32 vCPU-minutes."]}}